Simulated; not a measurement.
{"formula": "RbReO4", "space_group": "I4_1/a", "property": "elastic stiffness", "method": {"name": "r²SCAN, from the stresses under strains of about 1% with the atoms relaxed, at 0 K", "program": "dft", "known_error": "In our tests of r²SCAN on semiconductors and insulators without moments, the bulk modulus was typically 6% from the measured one (167 crystals), and the shear modulus 4%, mostly too high (57)."}, "notes": ["The constants are the independent ones, in Voigt's notation, with x along a and y in the plane of a and b.", "The first three moduli are a polycrystal's, as Hill's means of Reuss's and Voigt's bounds, and they give the sound speeds and the Debye temperature. The hydrostatic bulk modulus is a single crystal's, in the limit of zero pressure. The minimum conductivity is Cahill's estimate of what vibrations alone would carry in the same solid fully disordered, at high temperature, and isn't the crystal's.", "An elastically stable crystal can still have unstable vibrations.", "The values leave out spin–orbit coupling.", "The remaining notes are on the crystal's structure and ground state.", "The gap in r²SCAN is typically 20 to 30% too narrow, by our tests."], "structure": {"origin_choice": 2, "cell": {"a": 5.89, "c": 12.98}, "sites": [["Rb", "4a", 0, 0.25, 0.125], ["Re", "4b", 0, 0.25, 0.625], ["O", "16f", 0.1181, 0.0399, 0.7012]], "relaxed_in": "r²SCAN", "starting_structure": "a calculated one from the Materials Project"}, "values": {"bulk_modulus_GPa": 22.4, "shear_modulus_GPa": 10.6, "young_modulus_GPa": 27.6, "poisson_ratio": 0.3, "elastically_stable": true, "elastic_constants_GPa": {"C11": 34.0, "C12": 18.9, "C13": 15.9, "C33": 32.9, "C44": 12.5, "C66": 14.4, "C16": -3.5}, "density_g_per_cm3": 4.95, "hydrostatic_bulk_modulus_GPa": 22.4, "bulk_modulus_bounds_GPa": [22.4, 22.4], "shear_modulus_bounds_GPa": [10.1, 11.2], "universal_anisotropy_index": 0.58, "bulk_over_shear_modulus": 2.11, "young_moduli_along_x_y_z_GPa": [19.7, 19.7, 23.3], "linear_compressibilities_along_x_y_z_per_TPa": [13.8, 13.8, 17.1], "longitudinal_sound_speed_km_per_s": 2.72, "transverse_sound_speed_km_per_s": 1.47, "mean_sound_speed_km_per_s": 1.64, "debye_temperature_K": 183, "minimum_lattice_thermal_conductivity_W_per_m_K": 0.45}, "measured": ["Measured: bulk modulus 19.5 GPa (synchrotron powder XRD in a diamond-anvil cell).", "Measured: density 4.99 g/cm³ (H0_4)."], "ground_state": {"method": "r²SCAN", "program": "dft", "energy_above_hull_meV_per_atom": 0, "magnetic_order": "none"}, "run_times": {"this_property": ["r²SCAN relaxation in a fixed cell for the elastic constants, 5 runs (12 atoms, 75 k-points): from 7 s (1 step) to 45 s (5 steps) on 4 vCPUs, summing to 1.9 min."]}}